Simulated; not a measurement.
{"material": "amorphous SiO₂/largely crystalline HfO₂ with an oxide layer of 75% Pb and 25% Ta", "family": "dipole layers between amorphous silica and largely crystalline hafnia", "design": {"dopant": "Pb", "codopant": "Ta", "share": 25}, "added_cations_1e14_per_cm2": {"Pb": 5.44, "Ta": 1.81}, "method": "Learned potentials made this structure. NEP89 quenched the two films, and PET-MAD relaxed them, and then, with every mass set to 25 u, melted the middle of the stack at 5000 K, held it at 3200 K for 4.5 ps, cooled it to 1400 K in 9 ps and then to 100 K, and relaxed it. r²SCAN at 500 eV (PAW, Γ point, dipole correction) then relaxed it for up to 12 steps, towards 0.12 eV/Å. Atoms tagged 0 stayed where the potentials put them, and those tagged 2 moved as one body. The undoped stacks' and crystalline oxides' values were calculated beforehand in the DFT code, with the same PAW files. A threshold shift is the vacuum step of a blank, which is the same stack with a layer of HfO₂, less this stack's.", "check_against_measurements": "This method missed its check: for six elements, differences between mean shifts were 0.32 V off, where 0.25 was allowed and predicting no change gives 0.44. That supports a large change's direction, and not its size. The other quantities are unchecked. No measured shift was compared for Pb.", "limits": "There is no silicon channel, gate metal or fixed charge, and the layer was put at the interface by hand. The potentials have no explicit long-range electrostatics. PET-MAD's energies favour large dipoles more than r²SCAN's do, so it probably exaggerates differences between layers. The slab's free faces can set its gap. The melt's height is fixed by an assumed volume for each oxide, which the added thickness mostly repeats.", "note": "This is one small glass. Its step scatters from glass to glass by 0.6 to 1.2 V, depending on the layer, so only the mean of many is a prediction. A state's shares are as the DFT code divides it among the atoms, and another division would give other shares.", "zero_of_the_shifts": "The blank only adds HfO₂ to HfO₂, which should shift nothing, yet its vacuum step lies 0.26 ± 0.05 V from that of the stack with no layer, for an unknown cause. So the zero of these shifts is unsure by about that much, and those from the blank were mostly more negative than the measured ones.", "threshold_shift_of_all_cells_V": {"mean": -0.718, "standard_error": 0.073, "cells": 128, "mean_from_the_stack_with_no_layer": -0.453}, "r2SCAN": {"vacuum_step_hafnia_less_silica_eV": -1.031, "slab_gap_eV": 3.604, "highest_filled_state_shares": {"O": 0.79, "Si": 0.0, "Hf": 0.05, "Pb": 0.16, "Ta": 0.0}, "lowest_empty_state_shares": {"O": 0.36, "Si": 0.02, "Hf": 0.06, "Pb": 0.16, "Ta": 0.39}, "threshold_shift_V": -0.913, "largest_force_left_eV_per_angstrom": 0.388, "dopants": {"Pb": {"effective_coordination_number": 3.87, "oxygen_bond_angstrom": 2.412, "share_of_its_oxygens_on_Si": 0.33, "share_of_its_oxygens_on_Hf": 0.71}, "Ta": {"effective_coordination_number": 5.63, "oxygen_bond_angstrom": 1.974, "share_of_its_oxygens_on_Si": 0.33, "share_of_its_oxygens_on_Hf": 0.67}}, "Si_O_Si_bridges": 41, "oxygens_on_one_Si": 14, "O_O_bonds": 0}, "structure_from_the_learned_potentials": {"cell_angstrom": [10.5, 10.5, 30.0], "elements": "O O O O O Si Si O Si Si Si Si O O O O O O Si O O O Si O Si Si O Si Si O O O O O O Si O O O O Si O O O O Si Si Si O O O Si Si Si O O O O O O O Si O O O Si O O Si Si O O Hf Hf O Hf Hf O Hf O O O O O Hf O O O O Hf O O Hf Hf Hf Hf Hf O Hf O O Hf Hf O O O O O O O O Hf O O Hf O Hf O O O O O Hf O O Hf O O O O O Hf O O O O Hf O Hf O O O Hf O O O Pb O Ta O O O Pb Pb O Pb O Pb O O O Ta Pb", "tags": "1110001010101101001111000100110001011100111010110101001111011100011100002121211222111211111221211111222121112222222222212111111221222111211212221111111111111111111", "positions_angstrom": [[9.594, 9.788, 10.505], [1.266, 7.756, 9.968], [0.87, 1.873, 16.31], [3.056, 2.138, 5.472], [9.836, 2.84, 7.765], [6.588, 8.017, 8.722], [0.677, 0.268, 16.423], [6.633, 6.939, 7.518], [2.746, 8.235, 9.515], [5.746, 5.693, 7.03], [6.134, 1.32, 10.803], [9.728, 3.36, 6.211], [9.042, 0.484, 12.729], [2.637, 1.564, 13.956], [7.892, 8.933, 8.567], [3.226, 9.64, 13.188], [4.562, 0.267, 6.64], [6.863, 2.815, 7.705], [6.682, 7.714, 11.905], [3.186, 4.304, 13.034], [6.857, 1.894, 12.133], [6.412, 7.473, 10.293], [1.737, 2.535, 6.306], [1.404, 1.349, 7.382], [3.181, 6.99, 6.885], [0.805, 6.205, 10.196], [0.522, 5.616, 8.714], [4.098, 9.515, 7.506], [9.325, 9.519, 12.085], [2.235, 0.449, 11.246], [2.936, 9.624, 8.658], [5.341, 8.984, 8.396], [10.031, 4.957, 6.336], [2.953, 2.931, 10.584], [1.696, 6.51, 6.484], [1.69, 1.919, 10.928], [3.539, 8.593, 10.881], [4.368, 10.45, 15.263], [3.284, 7.019, 8.52], [5.412, 4.876, 8.391], [2.943, 0.088, 14.479], [0.516, 1.781, 9.854], [4.886, 0.364, 11.255], [1.871, 3.975, 7.075], [7.262, 0.53, 9.938], [6.883, 3.196, 6.11], [2.416, 4.061, 11.662], [7.483, 6.337, 14.349], [3.531, 8.483, 6.384], [6.994, 6.284, 12.708], [0.426, 2.668, 5.35], [3.53, 10.032, 11.638], [5.512, 3.273, 8.505], [0.095, 1.511, 8.338], [10.138, 6.069, 11.308], [7.965, 8.647, 12.038], [2.088, 5.44, 10.896], [1.083, 3.058, 12.024], [6.562, 4.777, 5.981], [5.595, 8.404, 12.924], [10.482, 8.8, 12.887], [8.532, 10.175, 9.358], [9.449, 0.382, 8.24], [4.343, 6.039, 6.305], [8.344, 2.953, 5.503], [7.768, 1.259, 13.36], [5.661, 2.649, 9.988], [6.534, 5.451, 15.312], [0.892, 5.282, 7.176], [4.426, 1.811, 6.263], [4.299, 2.592, 7.686], [5.72, 2.302, 5.415], [7.449, 1.846, 24.22], [2.317, 2.04, 18.05], [2.196, 0.703, 24.639], [0.395, 0.023, 20.018], [3.949, 1.853, 24.219], [6.163, 10.147, 20.974], [7.765, 1.084, 20.63], [2.193, 5.956, 24.647], [0.446, 3.106, 22.64], [9.196, 8.396, 24.588], [5.678, 7.902, 19.424], [1.659, 1.741, 20.054], [2.586, 3.397, 14.745], [5.701, 0.703, 24.642], [8.962, 5.629, 14.174], [8.72, 4.882, 18.27], [9.107, 9.854, 21.055], [7.289, 4.613, 19.806], [9.105, 4.222, 20.987], [0.444, 5.632, 22.832], [3.944, 7.106, 24.217], [1.78, 5.252, 17.122], [9.197, 9.764, 23.11], [5.046, 5.887, 16.63], [7.262, 8.504, 20.27], [5.59, 4.769, 20.967], [8.171, 9.501, 17.172], [8.142, 6.645, 20.16], [9.194, 5.954, 24.65], [0.446, 1.849, 24.22], [5.698, 9.768, 23.114], [9.666, 1.716, 20.184], [5.696, 5.959, 24.646], [3.888, 0.759, 18.35], [2.941, 6.978, 20.402], [1.046, 0.121, 18.044], [7.449, 0.381, 22.822], [5.696, 3.145, 24.594], [9.197, 3.141, 24.602], [2.196, 9.77, 23.11], [2.193, 8.398, 24.583], [0.445, 8.358, 22.63], [7.447, 7.104, 24.219], [0.445, 0.385, 22.824], [9.196, 4.514, 23.127], [7.456, 3.104, 22.641], [5.692, 8.399, 24.589], [2.216, 4.419, 21.021], [3.947, 8.358, 22.631], [6.411, 9.807, 16.528], [1.122, 7.459, 20.84], [3.408, 2.599, 16.394], [1.07, 3.787, 18.319], [0.436, 3.555, 20.39], [1.888, 9.536, 20.94], [7.451, 8.353, 22.632], [3.945, 5.631, 22.834], [1.764, 10.017, 15.466], [3.95, 0.384, 22.826], [5.696, 4.519, 23.124], [2.198, 3.144, 24.594], [5.836, 5.148, 18.368], [7.844, 10.254, 18.966], [6.848, 0.182, 14.139], [0.444, 7.106, 24.216], [3.629, 3.414, 19.01], [3.901, 5.182, 19.903], [9.195, 0.698, 24.64], [6.927, 2.589, 19.698], [7.448, 5.63, 22.833], [2.193, 4.517, 23.123], [3.948, 3.106, 22.637], [3.381, 6.124, 18.048], [4.923, 7.728, 15.831], [0.542, 6.83, 13.41], [0.351, 5.819, 19.901], [5.806, 9.082, 14.768], [0.326, 6.549, 17.173], [0.04, 8.35, 19.426], [3.429, 5.088, 15.748], [3.724, 8.635, 18.804], [5.385, 1.516, 16.882], [0.973, 4.369, 15.41], [8.646, 4.302, 12.213], [8.329, 2.596, 14.088], [4.268, 1.747, 20.561], [8.245, 7.704, 17.804], [9.678, 10.278, 16.171], [7.465, 7.901, 14.85], [9.535, 6.525, 18.637], [9.402, 3.453, 15.989]]}, "structure_after_r2SCAN": {"cell_angstrom": [10.5, 10.5, 30.0], "elements": "O O O O O Si Si O Si Si Si Si O O O O O O Si O O O Si O Si Si O Si Si O O O O O O Si O O O O Si O O O O Si Si Si O O O Si Si Si O O O O O O O Si O O O Si O O Si Si O O Hf Hf O Hf Hf O Hf O O O O O Hf O O O O Hf O O Hf Hf Hf Hf Hf O Hf O O Hf Hf O O O O O O O O Hf O O Hf O Hf O O O O O Hf O O Hf O O O O O Hf O O O O Hf O Hf O O O Hf O O O Pb O Ta O O O Pb Pb O Pb O Pb O O O Ta Pb", "tags": "1110001010101101001111000100110001011100111010110101001111011100011100002121211222111211111221211111222121112222222222212111111221222111211212221111111111111111111", "positions_angstrom": [[9.746, 9.718, 10.404], [1.266, 7.79, 9.939], [1.583, 2.295, 15.888], [3.056, 2.138, 5.472], [9.836, 2.84, 7.765], [6.588, 8.017, 8.722], [1.187, 0.743, 16.154], [6.633, 6.939, 7.518], [2.751, 8.234, 9.497], [5.746, 5.693, 7.03], [6.224, 1.31, 10.831], [9.728, 3.36, 6.211], [9.264, 0.606, 12.518], [3.056, 1.749, 13.628], [7.892, 8.933, 8.567], [3.28, 9.681, 13.036], [4.562, 0.267, 6.64], [6.863, 2.815, 7.705], [6.812, 7.824, 11.855], [3.343, 4.413, 12.86], [6.864, 1.704, 12.277], [6.452, 7.502, 10.286], [1.737, 2.535, 6.306], [1.404, 1.349, 7.382], [3.181, 6.99, 6.885], [0.849, 6.231, 10.169], [0.522, 5.616, 8.714], [4.098, 9.515, 7.506], [9.478, 9.578, 11.998], [2.304, 0.491, 11.095], [2.936, 9.624, 8.658], [5.341, 8.984, 8.396], [10.031, 4.957, 6.336], [3.01, 2.98, 10.434], [1.696, 6.51, 6.484], [1.761, 1.974, 10.844], [3.59, 8.573, 10.827], [4.804, 10.641, 14.822], [3.284, 7.019, 8.52], [5.412, 4.876, 8.391], [3.297, 0.29, 14.213], [0.52, 1.833, 9.842], [4.946, 0.349, 11.109], [1.871, 3.975, 7.075], [7.386, 0.553, 9.988], [6.883, 3.196, 6.11], [2.533, 4.116, 11.532], [7.762, 6.436, 14.203], [3.531, 8.483, 6.384], [7.221, 6.408, 12.607], [0.426, 2.668, 5.35], [3.584, 10.055, 11.498], [5.512, 3.273, 8.505], [0.095, 1.511, 8.338], [10.234, 6.092, 11.319], [8.05, 8.82, 11.936], [2.177, 5.495, 10.786], [1.203, 3.13, 11.948], [6.562, 4.777, 5.981], [5.772, 8.553, 12.881], [10.547, 8.842, 12.888], [8.585, 10.144, 9.362], [9.449, 0.382, 8.24], [4.343, 6.039, 6.305], [8.344, 2.953, 5.503], [8.085, 1.341, 13.345], [5.762, 2.654, 10.002], [6.824, 5.49, 15.106], [0.892, 5.282, 7.176], [4.426, 1.811, 6.263], [4.299, 2.592, 7.686], [5.72, 2.302, 5.415], [8.131, 2.33, 23.783], [2.975, 2.455, 17.742], [2.878, 1.186, 24.203], [1.064, 0.477, 19.711], [4.631, 2.336, 23.783], [6.843, 10.676, 20.534], [8.417, 1.652, 20.176], [2.876, 6.44, 24.211], [1.128, 3.59, 22.204], [9.878, 8.88, 24.152], [6.291, 8.332, 19.167], [2.382, 2.179, 19.762], [2.807, 3.525, 14.603], [6.383, 1.186, 24.206], [9.23, 5.712, 14.044], [9.218, 5.589, 17.764], [9.724, 10.358, 20.569], [7.954, 5.201, 19.423], [9.804, 4.779, 20.532], [1.126, 6.115, 22.396], [4.626, 7.59, 23.78], [2.088, 5.7, 16.866], [9.879, 10.247, 22.674], [5.319, 5.985, 16.359], [7.928, 9.06, 19.749], [6.269, 5.234, 20.579], [8.455, 10.204, 16.65], [8.85, 7.203, 19.772], [9.876, 6.438, 24.213], [1.128, 2.333, 23.784], [6.38, 10.251, 22.678], [10.356, 2.214, 19.841], [6.378, 6.442, 24.21], [4.522, 1.131, 18.082], [3.659, 7.458, 20.033], [1.583, 0.674, 17.75], [8.131, 0.865, 22.385], [6.378, 3.628, 24.158], [9.879, 3.624, 24.166], [2.878, 10.254, 22.674], [2.875, 8.881, 24.146], [1.128, 8.841, 22.194], [8.129, 7.587, 23.783], [1.128, 0.868, 22.388], [9.878, 4.997, 22.691], [8.138, 3.588, 22.204], [6.375, 8.882, 24.152], [2.854, 4.917, 20.593], [4.629, 8.842, 22.194], [6.494, 9.819, 16.57], [1.842, 7.882, 20.424], [4.09, 2.796, 15.997], [1.589, 4.073, 17.955], [1.09, 3.974, 19.999], [2.593, 9.959, 20.54], [8.133, 8.837, 22.196], [4.627, 6.114, 22.397], [2.211, 10.299, 15.325], [4.632, 0.868, 22.39], [6.378, 5.002, 22.688], [2.88, 3.627, 24.158], [6.314, 5.652, 18.073], [8.308, 11.037, 18.42], [7.566, 0.289, 14.508], [1.127, 7.589, 23.78], [4.26, 3.859, 18.567], [4.545, 5.662, 19.544], [9.877, 1.181, 24.204], [7.682, 3.205, 19.236], [8.13, 6.114, 22.397], [2.876, 5.0, 22.687], [4.63, 3.59, 22.201], [3.773, 6.464, 17.729], [5.132, 7.825, 15.602], [0.826, 6.93, 13.401], [1.092, 6.321, 19.215], [6.1, 9.167, 14.732], [0.748, 7.145, 16.612], [0.759, 8.837, 19.06], [3.636, 5.245, 15.538], [4.448, 9.094, 18.283], [5.989, 1.849, 16.587], [1.217, 4.735, 15.195], [8.8, 4.363, 12.014], [8.615, 2.777, 13.873], [4.987, 2.236, 20.187], [8.928, 8.628, 17.668], [10.145, 10.952, 15.903], [7.744, 7.978, 14.741], [10.154, 7.193, 18.212], [9.658, 3.897, 15.765]]}, "run_times": ["melt and quench of 2 cells with the learned potential PET-MAD, 64 runs (163 atoms): 2,686 to 6,185 s each on 4 vCPUs (AMD EPYC).", "r²SCAN relaxation, 128 runs (163 atoms): 104 to 767 s each on 16 vCPUs (AMD EPYC, Intel Xeon).", "HSE06 single point, 4 runs (163 atoms): 394 to 766 s each on 16 vCPUs (AMD EPYC, Intel Xeon)."]}